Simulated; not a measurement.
{"formula": "Tb3FeAlS7", "space_group": "P6_3", "property": "magnetic ground state among collinear orders", "method": {"name": "r²SCAN", "program": "our DFT code", "known_error": "On insulators without a U in our tests, it told rightly whether a magnet has a net moment or is an antiferromagnet in 124 of 135, missed measured ordered moments by 0.4 μB on average, and gave an order to 9 of 22 that really have none. Its competing phases and elements may have used one too. Put on one zero, their energies agreed within 0.13 meV per atom in nine of ten, but about one magnetic run in fifty ended in another state."}, "notes": ["The moments are spins alone, and a site's is that within a sphere whose radius is about 0.4 of its atom's shortest bond.", "Tb is calculated as trivalent, with its 4f electrons held in the core, so their moment and levels are left out. Its PAW file is pslibrary's, regenerated with an added f projector that was set by agreement with VASP."], "caution": "Some of these results are doubtful; see the notes after them.", "values": {"magnetic_order_without_4f_moments": "antiferromagnetic", "kind_of_order_is_decided_in_this_method": false, "net_moment_without_4f_moments_μB_per_formula_unit": 0.0, "site_moments_without_4f_moments_μB": {"Fe": [3.33, -3.33]}, "list_of_orders_from_another_structure_or_filling": [{"order": "spins opposed in all of the Fe–Fe pairs at 3.11 Å and 2/3 at 9.59 Å", "energy_meV_per_magnetic_atom": -159}, {"order": "spins opposed in half of the Fe–Fe pairs at 3.11 Å and 2/3 at 9.59 Å", "energy_meV_per_magnetic_atom": -131}, {"order": "spins opposed in none of the Fe–Fe pairs at 3.11 Å and 2/3 at 9.59 Å", "energy_meV_per_magnetic_atom": -110}, {"order": "parallel spins", "energy_meV_per_magnetic_atom": 0}, {"order": "the ground state's order (spins opposed in all of the Fe–Fe pairs at 3.11 Å and none at 9.59 Å)", "energy_meV_per_magnetic_atom": 1.1}]}, "structure": {"cell": {"a": 9.633, "c": 6.147}, "sites": [["Tb", "6c", 0.1542, 0.3776, 0], ["Fe", "2a", 0, 0, 0.1731], ["Al", "2b", "1/3", "2/3", 0.5761], ["S", "2b", "1/3", "2/3", 0.2133], ["S", "6c", 0.1018, 0.2374, 0.4138], ["S", "6c", 0.0914, 0.5698, 0.7296]], "relaxed_in": "r²SCAN", "starting_structure": "a calculated one from the Materials Project"}, "ground_state": {"method": "r²SCAN", "program": "our DFT code", "energy_above_hull_meV_per_atom": 13}, "notes_on_the_results": {"notes": ["By their coarse meshes of k-points, the list's energies can be several meV off.", "The crystal's relaxation moved far from the starting structure.", "The magnetic order is undecided, since the states that were compared may fill their orbitals differently. The values are for the one that ends lowest. Spins are opposed in all of the Fe–Fe pairs at 3.07 Å. The spins form alternating (001) layers, 3.1 Å apart.", "This is the lowest state found from 11 collinear starts. The list's distances and energies, per Fe, are from rougher runs with fewer k-points, on the structure to which parallel spins first relaxed. With the two compared states relaxed and with the full k-points, this state lies 56 meV per Fe below parallel spins. The order that is lowest in the list ends 0.1 meV per Fe above this one. The list leaves out further states, from +23 up. In the list, the states at 0 and +1.1 are metals.", "The starting structure's symmetry leaves electrons in a partly filled degenerate level, which this order's lower symmetry splits. Parallel spins weren't found with it split alike, so the difference between the two isn't a coupling of spins alone.", "A distortion to a lower symmetry strains the crystal by up to 0.5% and shifts atoms by up to 0.04 Å, which is averaged out in the structure that is given. Before that averaging, Fe has 6 S at 2.46 to 2.55 Å.", "The list is from before parallel spins gained 131 meV per Fe, so its differences hold much of that gain, and aren't couplings of the spins.", "Without a U, the gap in r²SCAN of a compound with moments on an open d shell can be several times too narrow."]}}